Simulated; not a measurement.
{"title": "On NiCl₂(10-14), one Ni atom takes 2 NMe₂ in exchange for the surface's halide", "sort": "ligand exchange", "process": "A model of a step in thermal atomic layer etching. Materials and reagents are varied systematically, so this pair needn't be a known or workable etch.", "surface": "NiCl₂(10-14). The reacting atom is one of the top Ni atoms, chosen for its low coordination. It starts with 5 Cl as neighbours, of which no Cl is terminal.", "notation": "Each energy is that of its equation's right side less the left, so it's negative where energy is released. What isn't in square brackets is a gas. NMe₂ is dimethylamide.", "series": [{"series": "On chlorides, heavier halides and chlorinated surfaces, a metal atom takes 2 NMe₂ in exchange for the surface's halide", "what_changes": "the surface", "here": "NiCl₂(10-14)"}, {"series": "On the (10-14) face of a dichloride of the CdCl₂ type, a metal atom takes 2 NMe₂ in exchange for the surface's halide", "what_changes": "the compound", "here": "NiCl₂"}, {"series": "On NiCl₂(10-14), one Ni atom takes 2 of an anionic ligand in exchange for the surface's halide", "what_changes": "the ligand", "here": "NMe₂"}, {"series": "On NiCl₂(10-14), one Ni atom takes one NMe₂ after another", "what_changes": "their number", "here": 2}, {"series": "On chlorides, heavier halides and chlorinated surfaces, a metal atom takes as many NMe₂ as its valence", "what_changes": "the surface", "here": "NiCl₂(10-14)"}], "method": {"slab": "The slab was cut from the crystal, at r²SCAN+rVV10's lattice, as a stoichiometric and nonpolar one whose ending the learned potential PET-MAD chose. Both its sides were relaxed in r²SCAN+rVV10 before its lowest atoms were held. Its ions start in high spin, all parallel. The searches for lower electronic states keep that order, and no Hubbard U is used. For this record DFT relaxed all but the 18 held atoms of the slab's 72 (Ni₂₄Cl₄₈), in a periodic cell of 12.48 by 12.48 Å at 112° (1.44 nm²) that is 27.5 Å high.", "dft": "Plane-wave PAW DFT in our DFT code, with a cutoff of 570 eV (around which the plane waves fade out), the Γ point alone, Gaussian smearing of 0.02 eV and a dipole correction. Each gas is one molecule in a box, at the same cutoff. Structures were converged on r²SCAN+rVV10's own forces, to 0.03 eV/Å unless a doubt says otherwise, by our optimiser, in which a learned potential only chooses the next point. Each energy is then a single point with a search for lower electronic states, magnetic ones included. The values in HSE06-D3(BJ), rev-vdW-DF2, RPBE and ωB97M-V are such single points on r²SCAN+rVV10's structures, and not those methods' own minima or saddles. RPBE has no dispersion term, so can put a state that dispersion binds, as it does a large adsorbed molecule, far too high.", "search": "Each changed surface was searched with the potential PET-MAD-S 1.6, learned from r²SCAN without spin, with D3(BJ) added, in 144 to 480 relaxations from random starts, short hot dynamics, ligands placed anew and hops of anions. That potential was shown Mg in place of Ni, and Zn for the reacting atom. The lowest forms were then annealed and ranked again by a second learned potential, for further starts. Only forms in which every ligand is whole and bonded to the reacting atom, and no other metal atom has moved by over 1.6 Å, were counted. Those counts include a deeper search, from new starts and with more moves of anions, for the surface with 2 NMe₂ on its Ni atom and 2 Cl fewer and the surface without its Ni atom and 2 Cl. The vacancy was also searched without the limit on moves, which gained 0.1 eV at most. Molecules' shapes and spins were searched with the learned potential OrbMol-v2. DFT relaxed the lowest one or few of each, and its own lowest is given. A lower form may exist.", "crystal": "The bulk crystal is NiCl₂ in the space group R-3m, relaxed in r²SCAN+rVV10, with a 7×7×7 mesh of k-points. It starts as a ferromagnet, and its largest moment in μB ends at 1.7 in HSE06-D3(BJ), 1.5 in RPBE, 1.4 in rev-vdW-DF2, 1.6 in r²SCAN+rVV10 and 1.7 in ωB97M-V."}, "known_errors": ["This sort missed our check against the temperatures at which chlorosilanes and TiCl₄ begin to etch fluoride powders, which tests only an order. Over 17 cases, the energy of an atom's whole removal from one flat face in r²SCAN+rVV10 put 28 of 38 like pairs (74%) in the measured order, where the mark was 75% and chance gives 50%. Those cases rest on seven slabs, and no other ligand or sort of surface was tested.", "A search with twice the effort and another seed led DFT to a form of one of the changed surfaces over 0.1 eV lower in 11 of 46 repeated cases (by up to 1.33 eV). Those repeats were made without any deeper search. On halides, slabs with 1.5 to 2.1 times the atoms changed 12 cases' energies by 0.076 eV on average (2.1% of their mean size), and by at most 0.22. VASP, on the same structures and where it found the same total moments, changed 26 cases' energies by 0.035 eV on average (1.3% of their mean size), and by at most 0.18. A finer k-mesh changed 24 cases' energies by 0.007 eV on average (0.2% of their mean size), and by at most 0.08.", "With two or more ligands on the atom, one search alone can miss a far lower form. ", "Molecules and crystals passed our check of the changes between like cases, against measured or tabulated enthalpies, which include the vibrations that these energies lack. r²SCAN+rVV10's mean errors, with their shares of the enthalpies' mean size, were 0.17 eV (5%) for 19 sublimations of halides, 0.10 eV (9%) for 13 gaseous dimers and adducts, 0.31 eV (33%) for 9 gas reactions that each exchange two to four F for Cl (half of it from InF₃ alone) and 0.33 eV (35%) for 4 reactions that form gaseous acetylacetonates. In the first two groups its values mostly lie above the enthalpies. On r²SCAN+rVV10's structures the four shares were 4, 8, 50 and 52% in HSE06-D3(BJ); 11, 10, 39 and 46% in rev-vdW-DF2; 43, 42, 41 and 53% in RPBE; 4, 5, 35 and 24% in ωB97M-V.", "Energies are electronic ones, extrapolated to no smearing, with no zero-point, thermal or entropy terms and no spin–orbit coupling. They hold for this slab and coverage, and the slab's size wasn't varied for this case.", "These are differences between minima. No barrier was calculated, nor any decomposition of the ligands, and each gas is the one written molecule, though some would condense or form larger ones."], "doubts": ["Some of these results are doubtful; see the notes after them."], "values": [{"quantity": "energy to take up the last ligand from its acid", "definition": "[the surface with 1 NMe₂ on its Ni atom and 1 Cl fewer] + HNMe₂ → [the surface with 2 NMe₂ on its Ni atom and 2 Cl fewer] + HCl", "eV": {"r²SCAN+rVV10": 0.9, "HSE06-D3(BJ)": 0.99, "rev-vdW-DF2": 0.64, "RPBE": 1.27}, "agreement": "The 3 methods with dispersion agree on the sign, and span 0.35 eV, or 39% of r²SCAN+rVV10's value. RPBE, without dispersion, has the same sign as r²SCAN+rVV10."}, {"quantity": "energy for the atom to leave with its ligands", "definition": "[the surface with 2 NMe₂ on its Ni atom and 2 Cl fewer] → [the surface without its Ni atom and 2 Cl] + Ni(NMe₂)₂", "eV": {"r²SCAN+rVV10": 3.6, "HSE06-D3(BJ)": 3.6, "rev-vdW-DF2": 2.62, "RPBE": 0.58}, "agreement": "The 3 methods with dispersion agree on the sign, and span 0.98 eV, or 27% of r²SCAN+rVV10's value. RPBE, without dispersion, has the same sign as r²SCAN+rVV10."}, {"quantity": "energy for the atom to leave as its plain halide", "definition": "[the starting surface] → [the surface without its Ni atom and 2 Cl] + NiCl₂", "eV": {"r²SCAN+rVV10": 3.42, "HSE06-D3(BJ)": 3.31, "rev-vdW-DF2": 2.75, "RPBE": 1.39, "ωB97M-V": 3.47}, "agreement": "The 4 methods with dispersion agree on the sign, and span 0.72 eV, or 21% of r²SCAN+rVV10's value. RPBE, without dispersion, has the same sign as r²SCAN+rVV10."}, {"quantity": "energy of the whole removal from this site", "definition": "[the starting surface] + 2 HNMe₂ → [the surface without its Ni atom and 2 Cl] + Ni(NMe₂)₂ + 2 HCl", "eV": {"r²SCAN+rVV10": 5.13, "HSE06-D3(BJ)": 5.33, "rev-vdW-DF2": 3.77, "RPBE": 2.78, "ωB97M-V": 5.61}, "agreement": "The 4 methods with dispersion agree on the sign, and span 1.84 eV, or 36% of r²SCAN+rVV10's value. RPBE, without dispersion, has the same sign as r²SCAN+rVV10."}, {"quantity": "energy of the whole removal from the bulk crystal", "definition": "[one Ni atom's share of the bulk crystal] + 2 HNMe₂ → Ni(NMe₂)₂ + 2 HCl", "eV": {"r²SCAN+rVV10": 4.32, "HSE06-D3(BJ)": 4.59, "rev-vdW-DF2": 3.05, "RPBE": 2.28, "ωB97M-V": 4.76}, "agreement": "The 4 methods with dispersion agree on the sign, and span 1.71 eV, or 40% of r²SCAN+rVV10's value. RPBE, without dispersion, has the same sign as r²SCAN+rVV10."}], "notes": ["In RPBE and rev-vdW-DF2 a slab has next to no gap where r²SCAN+rVV10 gives it one, so those values are less sure.", "HSE06-D3(BJ)'s values are less sure, since the program warned of the surface with 2 NMe₂ on its Ni atom and 2 Cl fewer (dispersion reference change).", "D3's coefficients for Ni switch near these structures, by a step of about 0.05 eV for each such atom, so HSE06-D3(BJ)'s values, and any that build on them, are less sure.", "In HSE06-D3(BJ) the atoms' moments differ much from r²SCAN+rVV10's in Ni(NMe₂)₂.", "In ωB97M-V the atoms' moments differ much from r²SCAN+rVV10's in Ni(NMe₂)₂."], "states": {"about": "All of these are r²SCAN+rVV10's, unless a key names another method. An atom's number is its place in the cell, and a bonded neighbour is any atom within about 1.3 times the sum of the covalent radii. Atoms' moments are Hirshfeld's. A slab's gap and edges are those of the whole thin slab at its k-points, surface states and underside included, so they aren't the material's own. Where a molecule has no bound empty level, its LUMO is a state of its box. The dipole is the whole cell's, and is positive where its positive end is on top. Numbers differ from state to state. Positions are those of the reacting atom, its ligands and their bonded neighbours, or of the atoms around a vacancy, with the vacuum along +z.", "each": [{"state": "the starting surface", "formula": "Ni₂₄Cl₄₈", "bonded_neighbours_Å": {"Ni23": "Cl61 2.30, Cl66 2.30, Cl48 2.32, Cl58 2.41, Cl57 2.41"}, "bonds_that_tie_it_to_the_surface_Å": {"Ni23": [2.3, 2.3, 2.32, 2.41, 2.41]}, "bader_charges_e": {"Ni23": 1.11}, "moments_muB": {"cell": 48.0, "Ni23": 1.62, "sizes on the other Ni": "1.59 to 1.62"}, "gap_eV": {"r²SCAN+rVV10": 1.77, "HSE06-D3(BJ)": 3.66}, "band_edges_from_the_vacuum_eV": {"r²SCAN+rVV10": {"highest_filled": -6.74, "lowest_empty": -4.97}, "HSE06-D3(BJ)": {"highest_filled": -7.54, "lowest_empty": -3.88}}, "dipole_e_Å": 0.0, "positions_Å": "Ni23 9.66 1.98 13.49; Cl48 9.74 2.10 11.17; Cl57 9.17 4.34 13.56; Cl58 12.03 2.41 13.56; Cl61 10.26 -0.20 13.86; Cl66 7.41 1.73 13.87"}, {"state": "the surface with 1 NMe₂ on its Ni atom and 1 Cl fewer", "formula": "Ni₂₄C₂H₆NCl₄₇", "other_starts_relaxed_by_dft_lie_higher_by_eV": [0.0, 0.61], "bonded_neighbours_Å": {"Ni23": "N72 1.99, Cl48 2.35, Cl65 2.35, Cl58 2.41, Cl57 2.46"}, "bonds_that_tie_it_to_the_surface_Å": {"Ni23": [2.35, 2.35, 2.41, 2.46]}, "ligands'_bonds_to_metal_atoms_Å": ["NMe₂: N72–Ni23 1.99, N72–Ni24 1.99"], "rise_from_its_starting_place_Å": 0.18, "bader_charges_e": {"Ni23": 1.1, "N72": -1.11, "sum over the ligands": -0.39}, "moments_muB": {"cell": 48.0, "Ni23": 1.61, "N72": 0.19, "sizes on the other Ni": "1.59 to 1.62"}, "gap_eV": {"r²SCAN+rVV10": 0.99, "HSE06-D3(BJ)": 2.81}, "dipole_e_Å": 0.24}, {"state": "the surface with 2 NMe₂ on its Ni atom and 2 Cl fewer", "formula": "Ni₂₄C₄H₁₂N₂Cl₄₆", "other_starts_relaxed_by_dft_lie_higher_by_eV": [0.0, 0.0, 0.54], "bonded_neighbours_Å": {"Ni23": "N80 2.03, N71 2.04, Cl48 2.37, Cl57 2.49, Cl58 2.50"}, "bonds_that_tie_it_to_the_surface_Å": {"Ni23": [2.37, 2.49, 2.5]}, "ligands'_bonds_to_metal_atoms_Å": ["NMe₂: N71–Ni23 2.04, N71–Ni24 2.01", "NMe₂: N80–Ni22 2.01, N80–Ni23 2.03"], "rise_from_its_starting_place_Å": 0.32, "bader_charges_e": {"Ni23": 1.09, "N71": -1.1, "N80": -1.11, "sum over the ligands": -0.83}, "moments_muB": {"cell": 48.0, "Ni23": 1.61, "N71": 0.18, "N80": 0.19, "sizes on the other Ni": "1.59 to 1.62"}, "gap_eV": {"r²SCAN+rVV10": 0.56, "HSE06-D3(BJ)": 2.34}, "band_edges_from_the_vacuum_eV": {"r²SCAN+rVV10": {"highest_filled": -5.01, "lowest_empty": -4.46}, "HSE06-D3(BJ)": {"highest_filled": -5.76, "lowest_empty": -3.42}}, "dipole_e_Å": 0.46, "positions_Å": "Ni22 7.13 4.12 13.70; Ni23 9.87 2.28 13.80; Ni24 12.58 0.42 13.68; Cl48 9.81 2.20 11.44; Cl57 9.42 4.73 13.64; Cl58 12.31 2.78 13.61; N71 10.69 0.50 14.35; C72 9.92 -0.70 14.03; C73 10.94 0.54 15.80; H74 9.00 -0.74 14.63; H75 10.49 -1.61 14.25; H76 9.65 -0.70 12.98; H77 10.01 0.55 16.37; H78 11.52 1.43 16.07; H79 11.50 -0.35 16.13; N80 7.88 2.34 14.25; C81 7.09 1.27 13.68; C82 7.74 2.33 15.71; H83 7.18 1.27 12.60; H84 6.02 1.37 13.94; H85 7.41 0.29 14.05; H86 6.70 2.50 16.02; H87 8.37 3.11 16.17; H88 8.04 1.36 16.13"}, {"state": "HNMe₂", "formula": "C₂H₇N", "bonded_neighbours_Å": {"H1": "N2 1.01"}, "bader_charges_e": {"H1": 0.34, "N2": -1.03}}, {"state": "HCl", "formula": "HCl", "bonded_neighbours_Å": {"H1": "Cl2 1.28"}, "bader_charges_e": {"H1": 0.29, "Cl2": -0.29}}, {"state": "the surface without its Ni atom and 2 Cl", "formula": "Ni₂₃Cl₄₆", "other_starts_relaxed_by_dft_lie_higher_by_eV": [0.0, 1.11], "bonded_neighbours_Å": {"Cl47": "Ni19 2.32, Ni16 2.32", "Cl57": "Ni23 2.20, Ni19 2.41", "Cl56": "Ni22 2.20, Ni16 2.41", "Ni23": "Cl57 2.20, Cl59 2.24, Cl60 2.29, Cl58 2.30", "Ni22": "Cl56 2.20, Cl63 2.24, Cl54 2.29, Cl45 2.29", "Cl59": "Ni23 2.24, Ni17 2.34", "Ni21": "Cl52 2.36, Cl53 2.37, Cl55 2.38, Cl58 2.40, Cl33 2.40, Cl60 2.44", "Ni17": "Cl61 2.29, Cl33 2.32, Cl59 2.34, Cl48 2.39, Cl60 2.41"}, "moments_muB": {"cell": 46.0, "sizes on the other Ni": "1.59 to 1.64"}, "gap_eV": {"r²SCAN+rVV10": 1.41, "HSE06-D3(BJ)": 3.27}, "dipole_e_Å": 0.2, "positions_Å": "Ni17 15.47 -1.84 13.50; Ni21 15.00 0.59 11.11; Ni22 6.77 4.25 13.47; Ni23 12.85 0.17 13.47; Cl47 9.73 2.09 11.12; Cl56 8.97 4.28 13.61; Cl57 12.05 2.21 13.61; Cl59 13.18 -2.00 13.97"}, {"state": "Ni(NMe₂)₂", "formula": "NiC₄H₁₂N₂", "other_starts_relaxed_by_dft_lie_higher_by_eV": [0.0], "bonded_neighbours_Å": {"Ni1": "N2 1.74, N11 1.74"}, "bader_charges_e": {"Ni1": 0.64, "N2": -1.07, "N11": -1.07}, "homo_lumo_gap_eV": {"r²SCAN+rVV10": 1.43, "HSE06-D3(BJ)": 2.26}, "positions_Å": "Ni1 9.03 9.49 9.03; N2 9.79 8.21 9.93; C3 9.14 6.98 10.32; C4 11.16 8.24 10.38; H5 8.11 6.97 9.97; H6 9.15 6.86 11.41; H7 9.66 6.11 9.90; H8 11.65 9.17 10.08; H9 11.22 8.15 11.47; H10 11.73 7.40 9.96; N11 8.26 10.76 8.14; C12 8.91 11.99 7.74; C13 6.89 10.73 7.68; H14 9.94 12.01 8.09; H15 8.39 12.86 8.16; H16 8.90 12.10 6.65; H17 6.40 9.80 7.98; H18 6.32 11.57 8.10; H19 6.84 10.81 6.59"}, {"state": "NiCl₂", "formula": "NiCl₂", "bonded_neighbours_Å": {"Ni1": "Cl3 2.04, Cl2 2.04"}, "bader_charges_e": {"Ni1": 0.99, "Cl3": -0.49}, "moments_muB": {"molecule": 2.0, "Ni1": 1.55, "Cl2": 0.22, "Cl3": 0.22}}]}, "notes_on_the_results": {"doubts": ["The program warned of the electronic state or energy of Ni(NMe₂)₂ (changed spin)."]}, "run_times": ["r²SCAN+rVV10 relaxation in our DFT code, with the learned potential PET-MAD choosing the steps, 14 runs (69 to 88 atoms): 149 to 1,003 s each on 16 vCPUs (AMD EPYC, Intel Xeon).", "r²SCAN+rVV10 single point in our DFT code, with a search for lower electronic states, 14 runs (69 to 88 atoms): 85 to 604 s each on 16 vCPUs (AMD EPYC, Intel Xeon).", "search for low forms with the learned potential PET-MAD and D3(BJ), 5 runs (69 to 88 atoms): 425 to 1,318 s each on 16 vCPUs (AMD EPYC, Intel Xeon).", "search for low forms with the learned potential PET-MAD and D3(BJ), 3 runs (69 to 72 atoms): 618 to 865 s each on 32 vCPUs (AMD EPYC, Intel Xeon).", "rev-vdW-DF2 single point in our DFT code, with a search for lower electronic states, 5 runs (69 to 88 atoms): 80 to 122 s each on 16 vCPUs (AMD EPYC, Intel Xeon).", "RPBE single point in our DFT code, with a search for lower electronic states, 5 runs (69 to 88 atoms): 42 to 84 s each on 16 vCPUs (AMD EPYC).", "HSE06-D3(BJ) single point in our DFT code, with a search for lower electronic states, 4 runs (69 to 80 atoms): 19 to 25 s each on one H200.", "ωB97M-V single point in our DFT code, with a search for lower electronic states, 3 runs (69 to 72 atoms): 49 to 63 s each on one H200.", "anneals by molecular dynamics, and relaxations with a learned potential, and not DFT, 4 runs (69 to 88 atoms): 76 to 121 s each on one shared H100.", "HSE06-D3(BJ) single point in our DFT code, with a search for lower electronic states (88 atoms): 421 s on 16 vCPUs (AMD EPYC).", "search for a molecule's low forms with the learned potential OrbMol-v2, 4 runs (2 to 19 atoms): 9 to 186 s each on 8 vCPUs (AMD EPYC).", "r²SCAN+rVV10 relaxation of a molecule in our DFT code, with the learned potential OrbMol-v2 choosing the steps, 6 runs (2 to 19 atoms): 13 to 1,852 s each on 16 vCPUs (AMD EPYC, Intel Xeon).", "r²SCAN+rVV10 single point of a molecule in our DFT code, with a search for lower electronic states, 4 runs (2 to 19 atoms): 37 to 1,194 s each on 8 vCPUs (AMD EPYC, Intel Xeon).", "rev-vdW-DF2 single point of a molecule in our DFT code, with a search for lower electronic states, 3 runs (2 to 10 atoms): 21 to 54 s each on 8 vCPUs (AMD EPYC).", "RPBE single point of a molecule in our DFT code, with a search for lower electronic states, 3 runs (2 to 10 atoms): 9 to 25 s each on 8 vCPUs (AMD EPYC).", "HSE06-D3(BJ) single point of a molecule in our DFT code, with a search for lower electronic states, 2 runs (2 to 10 atoms): 17 to 29 s each on 8 vCPUs (AMD EPYC).", "ωB97M-V single point of a molecule in our DFT code, with a search for lower electronic states, 2 runs (2 to 10 atoms): 60 to 83 s each on 8 vCPUs (AMD EPYC).", "r²SCAN+rVV10 single point of a molecule in our DFT code, with a search for lower electronic states (19 atoms): 496 s on 16 vCPUs (Intel Xeon).", "rev-vdW-DF2 single point of a molecule in our DFT code, with a search for lower electronic states (19 atoms): 88 s on 16 vCPUs (AMD EPYC).", "RPBE single point of a molecule in our DFT code, with a search for lower electronic states (19 atoms): 123 s on 16 vCPUs (Intel Xeon).", "HSE06-D3(BJ) single point of a molecule in our DFT code, with a search for lower electronic states (19 atoms): 260 s on 16 vCPUs (AMD EPYC).", "a run of our DFT code that needed more memory (19 atoms): 573 s on 16 vCPUs (Intel Xeon).", "ωB97M-V single point of a molecule in our DFT code, with a search for lower electronic states (19 atoms): 940 s on 32 vCPUs (Intel Xeon).", "HSE06-D3(BJ) single point of a molecule in our DFT code, with a search for lower electronic states (3 atoms): 13 s on one H200.", "ωB97M-V single point of a molecule in our DFT code, with a search for lower electronic states (3 atoms): 22 s on one H200.", "r²SCAN+rVV10 single point of the bulk crystal in our DFT code, with a search for lower electronic states (3 atoms): 4 s on 16 vCPUs (AMD EPYC).", "rev-vdW-DF2 single point of the bulk crystal in our DFT code, with a search for lower electronic states (3 atoms): 5 s on 16 vCPUs (AMD EPYC).", "RPBE single point of the bulk crystal in our DFT code, with a search for lower electronic states (3 atoms): 4 s on 16 vCPUs (AMD EPYC).", "HSE06-D3(BJ) single point of the bulk crystal in our DFT code, with a search for lower electronic states (3 atoms): 46 s on 16 vCPUs (AMD EPYC).", "ωB97M-V single point of the bulk crystal in our DFT code, with a search for lower electronic states (3 atoms): 14 s on one H200."]}